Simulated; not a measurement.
{"step": "MoBr4* + H* → MoBr3* + HBr*", "face": "tetragonal MoSi₂(112)", "about": "Part of a network of reactions for the thermal atomic layer deposition of MoSi2 on itself. The slab was cut from the crystal at rev-vdW-DF2's lattice (a = 3.215, c = 7.867 Å), and is 8.3 Å thick, with its lowest 57% of atoms held and Si outermost. In rev-vdW-DF2 it had the lowest surface energy of 19 endings of 9 low-index faces that aren't polar, each in its smallest cell, at chemical potentials midway between those of the film's equilibria with its two neighbouring solids. In rev-vdW-DF2's tests of this slab with Cl, CO and an adatom, a finer k-mesh than the energies' moved an energy of adsorption by up to 0.02 eV (1.8%), a wider cell (where the site was the same) by 0.03 eV (2.3%), and more held layers by 0.09 eV (7.4%), where the percentages are of those energies' mean size. Its outer atoms shift off their symmetric places, in patterns that lie within 0.02 eV a cell of one another. The film is taken to be this form of the crystal, though it may grow in another, or be amorphous.", "method": "Plane-wave PAW DFT in our DFT code. rev-vdW-DF2 made the structures and vibrations, from starts that learned potentials proposed, and r²SCAN+rVV10, optB88-vdW and RPBE are single points on those structures. optB88-vdW is close kin to rev-vdW-DF2, so their agreement shows little, and RPBE has no dispersion, so it binds large fragments too weakly. A star marks what is adsorbed. Each fragment is alone in its cell on a clean face, where a film that grows is crowded and rough. Energies are electronic, with no zero-point energy unless they say so. The slab is Mo24Si60, with its lowest 48 atoms held, in a cell of 1.24 nm² by 25 Å, with a dipole correction. Its k-mesh is 2×2 shifted for structures and 3×3 for energies, which are extrapolated from a Gaussian smearing of 0.2 eV. Each energy had a search for lower electronic states. rev-vdW-DF2's also tested for a magnet, and the other methods have spin only where it found one. Wavenumbers are with the slab held still, so by the reduced mass the stretch of a bond to one of its atoms is too low, by up to about half where that atom is much the lighter. Reactants and products are each at their lowest found, and apart, from runs that aren't among those timed here. For a metal complex that any cycle doses, a whole silane, H2, O2, O3 and N2O, that is only among the forms in which it lands from the gas. Atoms count as bonded within 1.22 times the sum of their covalent radii plus 0.1 Å, and hollows of different stacking aren't told apart.", "search": "The learned potential PET-MAD began 36 scans and 80 guesses with the bonds half made, and refined the lowest. Another learned potential climbed from 32 copies of the lowest tops. DFT tried 2 of the lowest paths, and a lower one may exist. Moves between sites and conformers are taken to be faster than the step. One calculator jumped between all these structures, which is the likely cause of any warning on its trajectory's energy.", "known_errors": ["Against 15 barriers of small molecules on Ru, Rh, Ir and NiAl, derived from measurements (three are those of functionals that match molecular beams, one of them RPBE), the mean absolute error was 0.41 eV (46% of the mean size) in rev-vdW-DF2, 0.50 (55%) in r²SCAN+rVV10, 0.35 (39%) in optB88-vdW and 0.16 (18%) in RPBE. On average rev-vdW-DF2 put the 7 from the gas 0.56 eV (77%) too low, the 5 splittings on the surface 0.29 eV (31%) too low and the 3 recombinations 0.28 eV (22%) too high. In rev-vdW-DF2, 29 differences between them of over 0.2 eV (0.87 on average) were 58% off, and 86% had the right sign. So rev-vdW-DF2 missed our pass mark (0.2 eV and 25%, with differences under 50% off and 85% right in sign). RPBE met it. Trends between faces are barely tested. No measured case had a halogen, a precursor or a large ligand, or was on Mo or a silicide.", "In all 26 whole reactions that were checked against tabulated enthalpies (of metal halides, carbonyls and RuO₄), all four methods put the way from the gaseous precursor to the film too far uphill, by a mean 1.6 to 1.9 eV a molecule (47% to 57% of the mean size). Their spread doesn't show this error, and how it's shared among the steps is unknown.", "A random 162 steps were searched again on PET-MAD alone, about three times as hard and from another seed. In rev-vdW-DF2 its top was over 0.1 eV lower (about 14% of a typical barrier) in 24, and that much higher in 11. Only 10 of the lower ones were converged saddles that lead to the products, and those were at most 0.5 eV lower.", "As a test of the program alone, VASP made r²SCAN+rVV10 single points on the same structures for 1099 steps of smaller fragments without spin. Its barriers differed from our DFT code's by a mean 0.004 eV (0.6% of their mean size), and by at most 0.03."], "outcome": "On the lowest proposed path DFT couldn't converge this step's saddle, so the barrier is only an estimate, which may be too high or too low. The top is no stationary point: DFT relaxed it with its reacting coordinates held where PET-MAD's path was highest, and with springs on any other bond within the adsorbate that was about to part. ", "reaction_energy_eV": {"rev-vdW-DF2": -0.25, "r²SCAN+rVV10": -0.09, "optB88-vdW": -0.08, "RPBE": -0.41, "range": "0.33 eV, 159% of their mean size (0.17 eV without RPBE)", "signs": "agree"}, "in_rev-vdW-DF2": {"apart": {"MoBr4*": "Mo to 1 Mo and 2 Si; Br to 1 Si (×4)", "H*": "H to 1 Si", "MoBr3*": "Mo to 2 Mo and 5 Si; Br to 1 Si (×3)", "HBr*": "no bond to the slab"}, "at_the_top": {"bonds_to_the_slab_Å": {"Mo1–Si(s)": [2.38, 2.74, 3.05, 3.11], "Mo1–Mo(s)": [2.54], "Br2–Si(s)": [2.48], "Br3–Si(s)": [2.46], "Br4–Si(s)": [2.54], "Br5–Si(s)": [2.59], "H6–Mo(s)": [1.8]}, "own_bonds_Å": {"Mo1–Br3": 3.04, "Mo1–Br4": 2.58, "Mo1–Br5": 2.71}, "bader_charge_e": -1.57, "bader_charges_e": {"Mo1": 0.6, "Br2": -0.51, "Br3": -0.51, "Br4": -0.46, "Br5": -0.51, "H6": -0.17}, "work_function_eV": {"clean": 4.58, "with_it": 5.02}, "d_band_centre_of_the_bonded_atoms_when_clean_eV": -0.28, "largest_move_of_a_slab_atom_Å": 0.36, "wavenumbers_cm-1": "19i 14i 22 43 43 56 79 85 105 119 138 139 148 198 219 227 487 1378", "structure_Å": "Mo1 0.00 0.00 1.05; Br2 -0.62 -3.93 2.40; Br3 -0.12 2.77 2.29; Br4 2.14 0.02 2.48; Br5 -2.33 -0.11 2.44; H6 -1.80 -4.41 0.65; Si(s) -1.39 -0.04 -1.66; Mo(s) 1.03 -0.81 -1.13; Si(s) 0.22 1.70 -0.60; Si(s) -0.35 -2.62 0.32; Si(s) 2.91 0.55 0.12; Si(s) -0.32 3.90 0.12; Si(s) -3.29 0.57 0.14; Mo(s) -2.16 -4.03 -1.08"}}, "notes": ["Past the top further bonds part, to give MoBr* + HBr* + 2 Br*, so the path doesn't end at the equation's products, and any backward rate follows only from detailed balance."], "run_times": ["a search for a fragment's poses with the learned potential PET-MAD (89 atoms): 1,270 s on 16 vCPUs (AMD EPYC).", "a search for a step's saddles with the learned potential PET-MAD (90 atoms): 3,643 s on 16 vCPUs (AMD EPYC).", "rev-vdW-DF2 search for a saddle and its ends in our DFT code, with the learned potential PET-MAD choosing the steps, 2 runs (90 atoms): 703 to 3,176 s each on 16 vCPUs (AMD EPYC).", "rev-vdW-DF2 relaxation of a slab in our DFT code (84 atoms): 23 s on 16 vCPUs (AMD EPYC).", "rev-vdW-DF2 single point on a slab in our DFT code, with a search for lower electronic states, 3 runs (84 to 90 atoms): 16 to 224 s each on 16 vCPUs (AMD EPYC).", "r²SCAN+rVV10 single point on a slab in our DFT code, with a search for lower electronic states, 2 runs (84 to 90 atoms): 92 to 118 s each on 16 vCPUs (AMD EPYC).", "optB88-vdW single point on a slab in our DFT code, with a search for lower electronic states, 2 runs (84 to 90 atoms): 29 to 42 s each on 16 vCPUs (AMD EPYC).", "RPBE single point on a slab in our DFT code, with a search for lower electronic states, 2 runs (84 to 90 atoms): 29 to 41 s each on 16 vCPUs (AMD EPYC).", "searches for saddles and their ends with a learned potential, and not DFT (90 atoms): 51 s on one shared H100.", "rev-vdW-DF2 force constants of an adsorbate by finite differences in our DFT code (90 atoms): 440 s on 16 vCPUs (AMD EPYC)."]}